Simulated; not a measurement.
{"formula": "Rb4H4Te2O10·10H2O", "space_group": "P-1", "property": "Seebeck coefficient against doping and temperature", "of": {"carriers": "holes"}, "method": {"name": "Boltzmann equation at a constant relaxation time, on r²SCAN's bands with spin–orbit coupling", "program": "The DFT code and BoltzTraP2 26.3.1", "known_error": "In our only tests with gaps over 1 eV in r²SCAN, on three oxides and TiCoSb, whose gaps reach 2.2 eV, it fell short of all 14 measured coefficients, typically by a third. Our checks add no k-points between the lines that a note describes, so a value can occasionally be off by several times what they show, above all where many bands cross near an edge, as in a supercell."}, "notes": ["Each mass is that of one parabolic band with as many holes and the same conductivity or Seebeck coefficient.", "The values without an axis are for grains of all orientations side by side. In so low a symmetry the axes are the conductivity's principal ones, which are found anew at each doping and temperature.", "While one sign of carrier conducts, the coefficient depends on how the relaxation time changes with energy, and not on its length. The second set of values has scattering in proportion to the density of states, which in doped crystals missed measurements by more, nearly always falling short, and sometimes had the wrong sign.", "Doping only moves the Fermi level in the static crystal's bands, which is crude at 10²¹ per cm³. Phonon drag and polarons are left out, and whether the crystal can be so doped or so heated isn't calculated.", "The remaining notes are on the crystal's structure and ground state.", "The gap in r²SCAN is typically 20 to 30% too narrow, by our tests."], "caution": "Some of these results are doubtful; see the notes after them.", "values": {"net_doping_per_cm3": [1e+18, 1e+19, 1e+20, 1e+21], "seebeck_coefficient_microvolt_per_K": {"300 K": [749, 551, 352, 153], "600 K": [806, 608, 409, 212], "900 K": [844, 646, 448, 251]}, "seebeck_coefficient_with_scattering_by_density_of_states_microvolt_per_K": {"300 K": [780, 582, 384, 194], "600 K": [827, 628, 430, 229], "900 K": [853, 655, 456, 257]}, "seebeck_coefficient_by_axis_microvolt_per_K": {"best conducting": {"300 K": [763, 565, 367, 175], "600 K": [812, 613, 415, 214], "900 K": [836, 637, 439, 239]}, "second": {"300 K": [736, 537, 338, 126], "600 K": [803, 604, 406, 215], "900 K": [861, 663, 465, 272]}, "third": {"300 K": [719, 520, 321, 111], "600 K": [779, 581, 383, 186], "900 K": [850, 652, 454, 263]}}, "conductivity_over_relaxation_time_1e18_per_ohm_m_s": {"300 K": [0.00045, 0.0045, 0.044, 0.36], "600 K": [0.00029, 0.0029, 0.029, 0.27], "900 K": [0.00024, 0.0024, 0.023, 0.22]}, "conductivity_over_relaxation_time_by_axis_1e18_per_ohm_m_s": {"best conducting": {"300 K": [0.00075, 0.0075, 0.074, 0.64], "600 K": [0.00055, 0.0055, 0.054, 0.51], "900 K": [0.00044, 0.0044, 0.044, 0.42]}, "second": {"300 K": [0.00042, 0.0042, 0.041, 0.33], "600 K": [0.00024, 0.0024, 0.024, 0.21], "900 K": [0.0002, 0.002, 0.02, 0.19]}, "third": {"300 K": [0.00017, 0.0017, 0.016, 0.12], "600 K": [8.5e-05, 0.00085, 0.0083, 0.071], "900 K": [6.5e-05, 0.00065, 0.0064, 0.059]}}, "fermi_level_below_the_valence_band_top_eV": {"300 K": [-0.19, -0.14, -0.07, -0.01], "600 K": [-0.42, -0.3, -0.18, -0.05], "900 K": [-0.65, -0.48, -0.3, -0.11]}, "conductivity_mass_in_electron_masses": {"300 K": [63, 63, 64, 77], "600 K": [97, 97, 98, 110], "900 K": [120, 120, 120, 130]}, "seebeck_mass_in_electron_masses": {"300 K": [7.2, 7.2, 7.1, 6.3], "600 K": [5.6, 5.6, 5.6, 5.3], "900 K": [5.0, 5.0, 5.0, 4.9]}, "highest_power_factor_over_relaxation_time_1e10_W_per_m_K2_s": {"300 K": 0.92, "600 K": 1.2, "900 K": 1.4}, "doping_at_that_power_factor_per_cm3": {"300 K": 6e+20, "600 K": 1e+21, "900 K": 1e+21}, "seebeck_coefficient_at_that_power_factor_microvolt_per_K": {"300 K": 196, "600 K": 212, "900 K": 251}, "gap_of_these_bands_eV": 4.04}, "structure": {"cell": {"a": 7.071, "b": 8.3, "c": 9.348, "alpha": 101.89, "beta": 98.27, "gamma": 94.76}, "sites": [["Rb", "2i", 0.0564, 0.0434, 0.2056], ["Rb", "2i", 0.4406, 0.6328, 0.7095], ["H", "2i", 0.0047, 0.5579, 0.1834], ["H", "2i", 0.086, 0.8568, 0.5012], ["H", "2i", 0.0974, 0.4525, 0.3734], ["H", "2i", 0.1079, 0.3553, 0.696], ["H", "2i", 0.1781, 0.3326, 0.4739], ["H", "2i", 0.2089, 0.3654, 0.032], ["H", "2i", 0.2111, 0.6594, 0.0202], ["H", "2i", 0.2811, 0.2073, 0.9425], ["H", "2i", 0.3086, 0.642, 0.1752], ["H", "2i", 0.3329, 0.9345, 0.9133], ["H", "2i", 0.3612, 0.736, 0.41], ["H", "2i", 0.4103, 0.8862, 0.0624], ["Te", "2i", 0.368, 0.0718, 0.6105], ["O", "2i", 0.0797, 0.4648, 0.7473], ["O", "2i", 0.1486, 0.1772, 0.5803], ["O", "2i", 0.2091, 0.5877, 0.0903], ["O", "2i", 0.2142, 0.4113, 0.4147], ["O", "2i", 0.2176, 0.8497, 0.5513], ["O", "2i", 0.2157, 0.2474, 0.0266], ["O", "2i", 0.2983, 0.8649, 0.9816], ["O", "2i", 0.3812, 0.0749, 0.8107], ["O", "2i", 0.4048, 0.0526, 0.3997], ["O", "2i", 0.4578, 0.7175, 0.3448]], "relaxed_in": "r²SCAN", "starting_structure": "a calculated one from the Materials Project"}, "ground_state": {"method": "r²SCAN", "program": "dft", "energy_above_hull_meV_per_atom": 0, "magnetic_order": "none"}, "notes_on_the_results": {"notes": ["The holes are so heavy that they may hop rather than move in bands, which the calculation assumes.", "The bands have a gap of 4.04 eV, against a gap of 4.04 eV without spin–orbit coupling.", "Within 0.3 eV of their top, the valence bands have maxima at the zone-boundary point k = (0.5, 0, −0.5) (one valley), at the zone-boundary point k = (0.5, 0.5, −0.5) (one valley, 0.06 eV lower), at Γ (one valley, 0.15 eV lower), at the zone-boundary point k = (0, 0, 0.5) (one valley, 0.19 eV lower) and further off at other points. Here k is in the reciprocal axes of the conventional cell. Valleys with a barrier of under 15 meV between them count as one. Where two bands cross, the interpolation can make the crossing look like a valley.", "The sums count the calculated bands' states within 1.2 eV of the band edges, with BoltzTraP2's limit on the Fermi function's argument (fd._FD_XMAX) set to 60. For the second set, our script finds the mean squared velocity at each energy in bins of 0.005 meV, on up to eight randomly shifted k-meshes.", "BoltzTraP2 interpolated the bands from 708 k-points that symmetry leaves distinct, and misses further points near the edges by about 1 meV. The crystal's lattice planes lie up to 9.0 Å apart, so each k-point near a band edge was put on a line of 16 across the zone, at right angles to those planes. As a check, the sums were repeated with lines of half as many, and with a Fourier series that is smoother from one line to the next, each time with other random shifts. That changes the given tables of Seebeck coefficients and conductivities by 1% or less, with a coefficient's size taken as at least 86 μV/K and at most 500.", "The highest power factor is sought among the dopings of 10¹⁷ to 10²¹ per cm³ that give the coefficient the carriers' own sign, and leave the Fermi level within 0.5 eV of the gap. At 600 and 900 K it is still rising at one of those limits."]}, "run_times": {"this_property": ["r²SCAN+SOC single point with band energies, 3 runs (50 atoms, 24 k-points): from 46 s (bands at 7 k-points) to 1.9 min (bands at 102 k-points) on 16 vCPUs (Intel Xeon), summing to 4.1 min.", "r²SCAN+SOC single point with band energies, 4 runs (50 atoms, 24 k-points): from 2.4 min (bands at 150 k-points) to 9.1 min (bands at 149 k-points) on 16 vCPUs (Intel Xeon), summing to 23 min.", "BoltzTraP2, band interpolation and Boltzmann transport, 3 runs (50 atoms, 22 bands): from 22 s to 24 s (both of those: 708 irreducible k-points) on 4 vCPUs (AMD EPYC), summing to 69 s.", "BoltzTraP2, band interpolation and search for valleys (50 atoms, 22 bands, 115 irreducible k-points): 3 s on 4 vCPUs (AMD EPYC).", "Together these used 7.4 vCPU-hours."]}}